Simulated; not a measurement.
{"formula": "C8H3F2MnO5", "space_group": "P2_1/c", "property": "Bader charges", "method": {"name": "r²SCAN+rVV10, with Bader's analysis of the density", "program": "our DFT code", "known_error": "In our tests on over 100 crystals, our DFT code's and VASP's mean charges of an element differed by 0.01 e in the median, and by about 0.3 e at most, in perchlorates, where our DFT code's match a calculation with all the electrons."}, "notes": ["Sites are numbered by element in the order of the structure's list, and are given only where an element's atoms differ by 0.05 e or more.", "A Bader charge is not an oxidation state: in a salt it's usually smaller, and in an alloy it also counts how the atoms share the space.", "Our own script averages the atoms' charges, and gives any maximum of the density on a bond between two like atoms of a non-metal or metalloid to those atoms.", "The remaining notes are on the crystal's structure and ground state.", "In a crystal of molecules, the gap in r²SCAN+rVV10 was typically 35 to 45% narrower than by G₀W₀ in our tests."], "structure": {"cell": {"a": 9.446, "b": 7.515, "c": 13.098, "beta": 89.76}, "sites": [["Mn", "4e", 0.2205, 0.1887, 0.1229], ["H", "4e", 0.3178, 0.6066, 0.3114], ["H", "4e", 0.3417, 0.5671, 0.0386], ["H", "4e", 0.3712, 0.6961, 0.1555], ["C", "4e", 0.0502, 0.2335, 0.1875], ["C", "4e", 0.1555, 0.1803, 0.5137], ["C", "4e", 0.1637, 0.5176, 0.5637], ["C", "4e", 0.2874, 0.0657, 0.2349], ["C", "4e", 0.2905, 0.0632, 0.6785], ["C", "4e", 0.2966, 0.0317, 0.7905], ["C", "4e", 0.3358, 0.572, 0.1212], ["C", "4e", 0.4012, 0.1855, 0.0714], ["O", "4e", 0.0556, 0.7349, 0.7745], ["O", "4e", 0.1151, 0.0951, 0.4482], ["O", "4e", 0.1288, 0.6459, 0.524], ["O", "4e", 0.33, 0.5193, 0.8], ["O", "4e", 0.4842, 0.6891, 0.4562], ["F", "4e", 0.1735, 0.0814, 0.8396], ["F", "4e", 0.401, 0.1354, 0.8349]], "relaxed_in": "r²SCAN+rVV10", "starting_structure": "a measured one from the Crystallography Open Database"}, "values": {"mean_charges_e": {"Mn": 1.1, "H": 0.07, "C": 0.75, "O": -1.18, "F": -0.68}, "charges_of_unlike_sites_e": {"C1": 1.05, "C2": 1.06, "C3": 1.0, "C4": 1.03, "C5": -0.22, "C6": 1.09, "C7": -0.08, "C8": 1.04}, "mean_basin_volumes_Å3": {"Mn": 8.0, "H": 6.5, "C": 9.6, "O": 19.2, "F": 14.4}}, "ground_state": {"method": "r²SCAN+rVV10", "program": "our DFT code", "energy_above_hull_meV_per_atom": 448, "magnetic_order": "none"}, "notes_on_the_results": {"notes": ["The remaining notes are on the crystal's structure and ground state.", "Its volume ends 9% smaller than in the measured structure from which it began. The calculation leaves out thermal and zero-point expansion."]}, "run_times": {"this_property": ["Our DFT code, r²SCAN+rVV10 single point with Bader charges (76 atoms, 48 k-points): 95 s on 16 vCPUs (Intel Xeon)."]}}